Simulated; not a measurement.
{"formula": "Cr2Ti4O11", "space_group": "P-1", "property": "infrared spectrum", "method": {"name": "r²SCAN+U (U = 1 eV on Cr and 1.4 eV on Ti), from the harmonic vibrations at Γ and the Born charges, with those charges from Berry phases, and with the electronic permittivity in HSE06", "program": "dft", "known_error": "In our tests of r²SCAN on 200 measured infrared and Raman lines of 41 crystals, half of the frequencies were within 1.6% and nine in ten within 7%, soft ones worst, but no intensity was compared with a measurement; none of those tests was on a magnet."}, "notes": ["In our tests HSE06's electronic permittivity was 5% below the measured one in MnO, and 7 to 25% below PBEsol+U's in four oxides.", "By symmetry, the optical modes are 51Ag, seen in Raman spectra alone; and 48Au, seen in infrared spectra alone.", "Only a few kinds of bond are examined in naming a mode's motion, so it may also stretch others.", "The lines are at their harmonic, transverse frequencies. Stability away from Γ wasn't calculated. Intensities are areas, averaged over directions and for a mole of the formula as it's written. A relative one has the largest as 100, and is null where symmetry forbids the line. Only the main shares of the kinetic energy are given.", "The remaining notes are on the crystal's structure and ground state.", "In our tests on oxides, the gap in r²SCAN with a U missed measured ones by 0.5 eV on average, and was about as often too wide as too narrow.", "r²SCAN+U can choose the wrong magnetic order, or give one to a crystal that really has none."], "values": {"infrared_active_lines": 48, "strongest_line_cm-1": 220, "its_intensity_km_per_mol": 4758, "total_intensity_km_per_mol": 29274, "highest_polar_longitudinal_frequency_cm-1": 827, "lines": [{"frequency_cm-1": 107, "symmetry": "Ag", "relative_intensity": null, "raman_active": true, "kinetic_energy": "Ti 97%"}, {"frequency_cm-1": 110, "symmetry": "Au", "relative_intensity": 15, "raman_active": false, "kinetic_energy": "Ti 67%, Cr 21%"}, {"frequency_cm-1": 117, "symmetry": "Ag", "relative_intensity": null, "raman_active": true, "kinetic_energy": "Ti 93%"}, {"frequency_cm-1": 120, "symmetry": "Au", "relative_intensity": 16, "raman_active": false, "kinetic_energy": "Ti 91%"}, {"frequency_cm-1": 140, "symmetry": "Ag", "relative_intensity": null, "raman_active": true, "kinetic_energy": "Ti 92%"}, {"frequency_cm-1": 153, "symmetry": "Au", "relative_intensity": 6, "raman_active": false, "kinetic_energy": "Ti 68%, Cr 20%"}, {"frequency_cm-1": 157, "symmetry": "Ag", "relative_intensity": null, "raman_active": true, "kinetic_energy": "Ti 79%"}, {"frequency_cm-1": 161, "symmetry": "Ag", "relative_intensity": null, "raman_active": true, "kinetic_energy": "Ti 67%, O 23%"}, {"frequency_cm-1": 162, "symmetry": "Au", "relative_intensity": 5, "raman_active": false, "kinetic_energy": "Ti 81%"}, {"frequency_cm-1": 177, "symmetry": "Ag", "relative_intensity": null, "raman_active": true, "kinetic_energy": "O 52%, Cr 31%, Ti 17%"}, {"frequency_cm-1": 180, "symmetry": "Ag", "relative_intensity": null, "raman_active": true, "kinetic_energy": "Ti 47%, O 39%"}, {"frequency_cm-1": 192, "symmetry": "Au", "relative_intensity": 5, "raman_active": false, "kinetic_energy": "Ti 47%, O 28%, Cr 24%"}, {"frequency_cm-1": 192, "symmetry": "Ag", "relative_intensity": null, "raman_active": true, "kinetic_energy": "Ti 57%, O 29%"}, {"frequency_cm-1": 203, "symmetry": "Au", "relative_intensity": 7, "raman_active": false, "kinetic_energy": "Ti 43%, O 40%, Cr 17%"}, {"frequency_cm-1": 207, "symmetry": "Ag", "relative_intensity": null, "raman_active": true, "kinetic_energy": "O 45%, Cr 34%, Ti 21%"}, {"frequency_cm-1": 220, "symmetry": "Au", "relative_intensity": 100, "raman_active": false, "kinetic_energy": "O 66%, Ti 31%", "motion": "stretches Ti–O"}, {"frequency_cm-1": 224, "symmetry": "Ag", "relative_intensity": null, "raman_active": true, "kinetic_energy": "Ti 40%, Cr 31%, O 29%"}, {"frequency_cm-1": 225, "symmetry": "Au", "relative_intensity": 29, "raman_active": false, "kinetic_energy": "O 66%, Ti 29%"}, {"frequency_cm-1": 235, "symmetry": "Ag", "relative_intensity": null, "raman_active": true, "kinetic_energy": "Cr 49%, O 44%"}, {"frequency_cm-1": 242, "symmetry": "Au", "relative_intensity": 45, "raman_active": false, "kinetic_energy": "O 56%, Ti 24%, Cr 20%"}, {"frequency_cm-1": 244, "symmetry": "Ag", "relative_intensity": null, "raman_active": true, "kinetic_energy": "O 70%, Ti 18%"}, {"frequency_cm-1": 252, "symmetry": "Au", "relative_intensity": 1, "raman_active": false, "kinetic_energy": "O 39%, Cr 35%, Ti 26%"}, {"frequency_cm-1": 267, "symmetry": "Au", "relative_intensity": 27, "raman_active": false, "kinetic_energy": "Cr 50%, O 38%"}, {"frequency_cm-1": 269, "symmetry": "Ag", "relative_intensity": null, "raman_active": true, "kinetic_energy": "O 79%"}, {"frequency_cm-1": 277, "symmetry": "Au", "relative_intensity": 5, "raman_active": false, "kinetic_energy": "O 69%, Cr 20%"}, {"frequency_cm-1": 278, "symmetry": "Ag", "relative_intensity": null, "raman_active": true, "kinetic_energy": "O 64%, Cr 21%"}, {"frequency_cm-1": 287, "symmetry": "Ag", "relative_intensity": null, "raman_active": true, "kinetic_energy": "O 49%, Ti 33%, Cr 18%"}, {"frequency_cm-1": 289, "symmetry": "Au", "relative_intensity": 11, "raman_active": false, "kinetic_energy": "O 62%, Cr 19%, Ti 19%"}, {"frequency_cm-1": 294, "symmetry": "Ag", "relative_intensity": null, "raman_active": true, "kinetic_energy": "O 64%, Cr 22%"}, {"frequency_cm-1": 301, "symmetry": "Au", "relative_intensity": 20, "raman_active": false, "kinetic_energy": "O 48%, Ti 32%, Cr 20%"}, {"frequency_cm-1": 312, "symmetry": "Ag", "relative_intensity": null, "raman_active": true, "kinetic_energy": "O 69%, Ti 24%"}, {"frequency_cm-1": 313, "symmetry": "Au", "relative_intensity": 54, "raman_active": false, "kinetic_energy": "O 67%, Ti 18%"}, {"frequency_cm-1": 317, "symmetry": "Au", "relative_intensity": 2, "raman_active": false, "kinetic_energy": "O 58%, Cr 23%, Ti 19%"}, {"frequency_cm-1": 320, "symmetry": "Ag", "relative_intensity": null, "raman_active": true, "kinetic_energy": "O 66%, Cr 19%"}, {"frequency_cm-1": 321, "symmetry": "Au", "relative_intensity": 4, "raman_active": false, "kinetic_energy": "O 79%, Ti 16%"}, {"frequency_cm-1": 331, "symmetry": "Au", "relative_intensity": 30, "raman_active": false, "kinetic_energy": "O 78%"}, {"frequency_cm-1": 332, "symmetry": "Ag", "relative_intensity": null, "raman_active": true, "kinetic_energy": "Cr 52%, Ti 26%, O 22%"}, {"frequency_cm-1": 338, "symmetry": "Ag", "relative_intensity": null, "raman_active": true, "kinetic_energy": "Ti 40%, O 36%, Cr 24%"}, {"frequency_cm-1": 347, "symmetry": "Au", "relative_intensity": 5, "raman_active": false, "kinetic_energy": "O 72%, Ti 15%"}, {"frequency_cm-1": 354, "symmetry": "Ag", "relative_intensity": null, "raman_active": true, "kinetic_energy": "O 68%, Cr 18%"}, {"frequency_cm-1": 354, "symmetry": "Au", "relative_intensity": 10, "raman_active": false, "kinetic_energy": "O 61%, Ti 36%"}, {"frequency_cm-1": 355, "symmetry": "Ag", "relative_intensity": null, "raman_active": true, "kinetic_energy": "O 57%, Cr 29%"}, {"frequency_cm-1": 361, "symmetry": "Au", "relative_intensity": 8, "raman_active": false, "kinetic_energy": "O 58%, Ti 30%"}, {"frequency_cm-1": 374, "symmetry": "Au", "relative_intensity": 3, "raman_active": false, "kinetic_energy": "O 62%, Ti 28%"}, {"frequency_cm-1": 375, "symmetry": "Ag", "relative_intensity": null, "raman_active": true, "kinetic_energy": "Cr 46%, O 29%, Ti 25%"}, {"frequency_cm-1": 380, "symmetry": "Au", "relative_intensity": 9, "raman_active": false, "kinetic_energy": "O 54%, Ti 39%"}, {"frequency_cm-1": 388, "symmetry": "Ag", "relative_intensity": null, "raman_active": true, "kinetic_energy": "O 76%, Ti 15%"}, {"frequency_cm-1": 389, "symmetry": "Au", "relative_intensity": 11, "raman_active": false, "kinetic_energy": "O 81%", "motion": "stretches Ti–O"}, {"frequency_cm-1": 396, "symmetry": "Au", "relative_intensity": 13, "raman_active": false, "kinetic_energy": "O 54%, Ti 35%"}, {"frequency_cm-1": 397, "symmetry": "Ag", "relative_intensity": null, "raman_active": true, "kinetic_energy": "O 63%, Ti 22%, Cr 15%"}, {"frequency_cm-1": 404, "symmetry": "Ag", "relative_intensity": null, "raman_active": true, "kinetic_energy": "O 77%, Ti 19%", "motion": "stretches Ti–O"}, {"frequency_cm-1": 411, "symmetry": "Au", "relative_intensity": 8, "raman_active": false, "kinetic_energy": "Ti 49%, O 38%"}, {"frequency_cm-1": 418, "symmetry": "Ag", "relative_intensity": null, "raman_active": true, "kinetic_energy": "O 81%, Ti 18%"}, {"frequency_cm-1": 423, "symmetry": "Au", "relative_intensity": 1, "raman_active": false, "kinetic_energy": "O 63%, Cr 20%, Ti 17%", "motion": "stretches Cr–O"}, {"frequency_cm-1": 425, "symmetry": "Ag", "relative_intensity": null, "raman_active": true, "kinetic_energy": "O 85%", "motion": "stretches Ti–O"}, {"frequency_cm-1": 433, "symmetry": "Ag", "relative_intensity": null, "raman_active": true, "kinetic_energy": "O 90%"}, {"frequency_cm-1": 435, "symmetry": "Au", "relative_intensity": 0, "raman_active": false, "kinetic_energy": "O 81%", "motion": "stretches Ti–O"}, {"frequency_cm-1": 438, "symmetry": "Ag", "relative_intensity": null, "raman_active": true, "kinetic_energy": "O 93%"}, {"frequency_cm-1": 450, "symmetry": "Au", "relative_intensity": 14, "raman_active": false, "kinetic_energy": "O 81%", "motion": "stretches Ti–O and Cr–O"}, {"frequency_cm-1": 452, "symmetry": "Au", "relative_intensity": 5, "raman_active": false, "kinetic_energy": "O 78%, Cr 17%"}, {"frequency_cm-1": 454, "symmetry": "Ag", "relative_intensity": null, "raman_active": true, "kinetic_energy": "O 74%, Ti 20%", "motion": "stretches Ti–O"}, {"frequency_cm-1": 460, "symmetry": "Ag", "relative_intensity": null, "raman_active": true, "kinetic_energy": "O 89%", "motion": "stretches Ti–O and Cr–O"}, {"frequency_cm-1": 471, "symmetry": "Ag", "relative_intensity": null, "raman_active": true, "kinetic_energy": "O 88%", "motion": "stretches Ti–O"}, {"frequency_cm-1": 472, "symmetry": "Au", "relative_intensity": 29, "raman_active": false, "kinetic_energy": "O 80%", "motion": "stretches Cr–O and Ti–O"}, {"frequency_cm-1": 475, "symmetry": "Ag", "relative_intensity": null, "raman_active": true, "kinetic_energy": "O 97%"}, {"frequency_cm-1": 479, "symmetry": "Au", "relative_intensity": 10, "raman_active": false, "kinetic_energy": "O 88%", "motion": "stretches Cr–O and Ti–O"}, {"frequency_cm-1": 479, "symmetry": "Au", "relative_intensity": 17, "raman_active": false, "kinetic_energy": "O 89%", "motion": "stretches Ti–O"}, {"frequency_cm-1": 484, "symmetry": "Ag", "relative_intensity": null, "raman_active": true, "kinetic_energy": "O 68%, Ti 26%", "motion": "stretches Ti–O"}, {"frequency_cm-1": 492, "symmetry": "Ag", "relative_intensity": null, "raman_active": true, "kinetic_energy": "O 89%", "motion": "stretches Cr–O and Ti–O"}, {"frequency_cm-1": 492, "symmetry": "Au", "relative_intensity": 6, "raman_active": false, "kinetic_energy": "O 82%"}, {"frequency_cm-1": 495, "symmetry": "Au", "relative_intensity": 1, "raman_active": false, "kinetic_energy": "O 89%", "motion": "stretches Ti–O and Cr–O"}, {"frequency_cm-1": 499, "symmetry": "Ag", "relative_intensity": null, "raman_active": true, "kinetic_energy": "O 75%, Ti 21%"}, {"frequency_cm-1": 502, "symmetry": "Au", "relative_intensity": 11, "raman_active": false, "kinetic_energy": "O 75%", "motion": "stretches Cr–O and Ti–O"}, {"frequency_cm-1": 506, "symmetry": "Ag", "relative_intensity": null, "raman_active": true, "kinetic_energy": "O 80%"}, {"frequency_cm-1": 515, "symmetry": "Au", "relative_intensity": 13, "raman_active": false, "kinetic_energy": "O 76%, Ti 20%", "motion": "stretches Ti–O"}, {"frequency_cm-1": 518, "symmetry": "Ag", "relative_intensity": null, "raman_active": true, "kinetic_energy": "O 60%, Ti 30%"}, {"frequency_cm-1": 520, "symmetry": "Au", "relative_intensity": 14, "raman_active": false, "kinetic_energy": "O 86%", "motion": "stretches Ti–O"}, {"frequency_cm-1": 531, "symmetry": "Ag", "relative_intensity": null, "raman_active": true, "kinetic_energy": "O 76%, Ti 21%", "motion": "stretches Ti–O"}, {"frequency_cm-1": 539, "symmetry": "Au", "relative_intensity": 6, "raman_active": false, "kinetic_energy": "O 86%", "motion": "stretches Ti–O"}, {"frequency_cm-1": 539, "symmetry": "Ag", "relative_intensity": null, "raman_active": true, "kinetic_energy": "O 80%, Ti 17%", "motion": "stretches Ti–O"}, {"frequency_cm-1": 542, "symmetry": "Ag", "relative_intensity": null, "raman_active": true, "kinetic_energy": "O 80%, Ti 16%", "motion": "stretches Ti–O"}, {"frequency_cm-1": 546, "symmetry": "Au", "relative_intensity": 13, "raman_active": false, "kinetic_energy": "O 86%", "motion": "stretches Ti–O"}, {"frequency_cm-1": 553, "symmetry": "Ag", "relative_intensity": null, "raman_active": true, "kinetic_energy": "O 92%", "motion": "stretches Cr–O and Ti–O"}, {"frequency_cm-1": 561, "symmetry": "Au", "relative_intensity": 4, "raman_active": false, "kinetic_energy": "O 90%", "motion": "stretches Ti–O and Cr–O"}, {"frequency_cm-1": 565, "symmetry": "Ag", "relative_intensity": null, "raman_active": true, "kinetic_energy": "O 89%", "motion": "stretches Cr–O"}, {"frequency_cm-1": 591, "symmetry": "Ag", "relative_intensity": null, "raman_active": true, "kinetic_energy": "O 90%", "motion": "stretches Cr–O"}, {"frequency_cm-1": 598, "symmetry": "Au", "relative_intensity": 2, "raman_active": false, "kinetic_energy": "O 93%", "motion": "stretches Cr–O and Ti–O"}, {"frequency_cm-1": 599, "symmetry": "Ag", "relative_intensity": null, "raman_active": true, "kinetic_energy": "O 94%", "motion": "stretches Ti–O and Cr–O"}, {"frequency_cm-1": 636, "symmetry": "Au", "relative_intensity": 10, "raman_active": false, "kinetic_energy": "O 90%", "motion": "stretches Cr–O"}, {"frequency_cm-1": 647, "symmetry": "Ag", "relative_intensity": null, "raman_active": true, "kinetic_energy": "O 91%", "motion": "stretches Cr–O and Ti–O"}, {"frequency_cm-1": 670, "symmetry": "Au", "relative_intensity": 0, "raman_active": false, "kinetic_energy": "O 95%", "motion": "stretches Ti–O and Cr–O"}, {"frequency_cm-1": 685, "symmetry": "Au", "relative_intensity": 4, "raman_active": false, "kinetic_energy": "O 94%", "motion": "stretches Ti–O"}, {"frequency_cm-1": 687, "symmetry": "Ag", "relative_intensity": null, "raman_active": true, "kinetic_energy": "O 96%", "motion": "stretches Ti–O"}, {"frequency_cm-1": 710, "symmetry": "Au", "relative_intensity": 0, "raman_active": false, "kinetic_energy": "O 93%", "motion": "stretches Ti–O"}, {"frequency_cm-1": 725, "symmetry": "Ag", "relative_intensity": null, "raman_active": true, "kinetic_energy": "O 91%", "motion": "stretches Ti–O"}, {"frequency_cm-1": 739, "symmetry": "Au", "relative_intensity": 0, "raman_active": false, "kinetic_energy": "O 90%", "motion": "stretches Ti–O"}, {"frequency_cm-1": 768, "symmetry": "Ag", "relative_intensity": null, "raman_active": true, "kinetic_energy": "O 83%, Ti 16%", "motion": "stretches Ti–O"}, {"frequency_cm-1": 770, "symmetry": "Au", "relative_intensity": 2, "raman_active": false, "kinetic_energy": "O 93%", "motion": "stretches Ti–O"}, {"frequency_cm-1": 802, "symmetry": "Ag", "relative_intensity": null, "raman_active": true, "kinetic_energy": "O 96%", "motion": "stretches Ti–O"}]}, "structure": {"cell": {"a": 5.466, "b": 7.159, "c": 9.603, "alpha": 89.98, "beta": 99.09, "gamma": 108.68}, "sites": [["Cr", "2i", 0.1639, 0.1921, 0.4437], ["Cr", "2i", 0.1759, 0.6911, 0.4462], ["Ti", "2i", 0.2249, 0.6432, 0.0909], ["Ti", "2i", 0.227, 0.1405, 0.0919], ["Ti", "2i", 0.313, 0.0638, 0.7415], ["Ti", "2i", 0.3178, 0.5673, 0.7296], ["O", "2i", 0.0102, 0.4055, 0.3883], ["O", "2i", 0.0523, 0.0726, 0.2529], ["O", "2i", 0.0983, 0.8613, 0.0262], ["O", "2i", 0.1233, 0.5177, 0.895], ["O", "2i", 0.1835, 0.2964, 0.6465], ["O", "2i", 0.2176, 0.9582, 0.5371], ["O", "2i", 0.3382, 0.7597, 0.2795], ["O", "2i", 0.3624, 0.4192, 0.1522], ["O", "2i", 0.4091, 0.1993, 0.9222], ["O", "2i", 0.4379, 0.8563, 0.7999], ["O", "2i", 0.4756, 0.6665, 0.571]], "relaxed_in": "r²SCAN+U (U = 1 eV on Cr and 1.4 eV on Ti)", "starting_structure": "a calculated one from the Open Quantum Materials Database"}, "ground_state": {"method": "r²SCAN+U", "program": "dft", "energy_above_hull_meV_per_atom": 30, "magnetic_order": "antiferromagnetic"}, "notes_on_the_results": {"notes": ["The Born charges, as means over directions and each element's atoms, are 3.22 for Cr, 6.08 for Ti and −2.80 for O. A line's dipole needn't follow from the mean Born charges, since their principal values run from 4.74 to 7.27 for Ti and from −4.88 to −0.98 for O."]}, "run_times": {"this_property": ["r²SCAN+U finite-difference Γ-point phonons with their ground state (68 atoms, 32 k-points, spin-polarised): 75 min on 16 vCPUs (AMD EPYC).", "r²SCAN+U single point with Berry-phase polarisation, 103 runs (68 atoms, 36 k-points, spin-polarised): 59 s to 7.5 min each on 16 vCPUs, summing to 4.5 h.", "HSE06 single point (68 atoms, 8 k-points, spin-polarised): 90 s on 16 vCPUs (AMD EPYC).", "HSE06 DFPT permittivity and Born charges with their ground state (68 atoms, 8 k-points, further k-points of its own for the field's response, spin-polarised): 45 min on 32 vCPUs (Intel Xeon).", "Together these used 116 vCPU-hours."]}}